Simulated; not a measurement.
{"formula": "Ti2Pd3Cu4", "space_group": "C2/m", "property": "Bader charges", "method": {"name": "r²SCAN, with Bader's analysis of the density", "program": "our DFT code", "known_error": "In our tests on over 100 crystals, our DFT code's and VASP's mean charges of an element differed by 0.01 e in the median, and by about 0.3 e at most, in perchlorates, where our DFT code's match a calculation with all the electrons."}, "notes": ["Sites are numbered by element in the order of the structure's list, and are given only where an element's atoms differ by 0.05 e or more.", "A Bader charge is not an oxidation state: in a salt it's usually smaller, and in an alloy it also counts how the atoms share the space.", "Our own script averages the atoms' charges, and gives any maximum of the density on a bond between two like atoms of a non-metal or metalloid to those atoms.", "Electrons between the atoms, as in an electride, count as an atom's unless the density has a maximum there."], "values": {"mean_charges_e": {"Ti": 1.51, "Pd": -0.75, "Cu": -0.19}, "charges_of_unlike_sites_e": {"Pd1": -0.85, "Pd2": -0.69, "Cu1": -0.12, "Cu2": -0.27}, "mean_basin_volumes_Å3": {"Ti": 9.5, "Pd": 17.1, "Cu": 12.8}}, "structure": {"cell": {"a": 8.702, "b": 3.696, "c": 8.151, "beta": 111.77}, "sites": [["Ti", "4i", 0.3326, 0, 0.7728], ["Pd", "2a", 0, 0, 0], ["Pd", "4i", 0.3304, 0, 0.4336], ["Cu", "4i", 0.0063, 0, 0.6738], ["Cu", "4i", 0.3327, 0, 0.1063]], "relaxed_in": "r²SCAN", "starting_structure": "a calculated one from the Alexandria database"}, "ground_state": {"method": "r²SCAN", "program": "our DFT code", "energy_above_hull_meV_per_atom": 40, "magnetic_order": "none"}, "run_times": {"this_property": ["Our DFT code, r²SCAN single point with Bader charges (9 atoms, 800 k-points): 22 s on 16 vCPUs (AMD EPYC)."]}}